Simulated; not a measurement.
{"formula": "Co7P4", "space_group": "P-6m2", "property": "plasma frequency and Fermi velocity", "method": {"name": "r²SCAN", "program": "The DFT code and BoltzTraP2 26.3.1", "known_error": "In our tests on 28 metals, its plasma frequencies missed the measured ones by 13% in the median and were mostly too high, most of all in the magnets Fe and FeSn, at 1.7 and 2.6 times the measured."}, "notes": ["BoltzTraP2 interpolated the bands from 908 irreducible k-points. The sums over the Fermi surface are at 300 K, without spin–orbit coupling, averaged over magnetic domains. The plasma frequency is Drude's, unscreened. All electrons are taken to have one mean free path λ, which isn't calculated. Correlations that make electrons heavier are left out.", "These are the figures of the magnetic order that is given, and can change much with that order.", "The remaining notes are on the crystal's structure and ground state.", "r²SCAN puts the magnetic metals Cr, Fe and Co too low in energy beside many of their compounds, so one that has been made can seem unstable, most of all where that element is among its competing phases.", "r²SCAN can give a metal moments that are too large, or that the real one lacks, and can choose the wrong order."], "caution": "Some of these results are doubtful; see the notes after them.", "structure": {"cell": {"a": 6.505, "c": 3.256}, "sites": [["Co", "1a", 0, 0, 0], ["Co", "3j", 0.5362, 0.4638, 0], ["Co", "3k", 0.1973, 0.8027, 0.5], ["P", "1c", "1/3", "2/3", 0], ["P", "3k", 0.8195, 0.1805, 0.5]], "relaxed_in": "r²SCAN", "starting_structure": "a calculated one from the Alexandria database"}, "values": {"plasma_frequency_eV": 1.76, "rms_fermi_velocity_1e5_m_per_s": 1.87, "resistivity_times_mean_free_path_1e-16_ohm_m2": 33.9, "lowest_plasma_frequency_eV": 1.67, "highest_plasma_frequency_eV": 1.93, "resistivity_times_mean_free_path_along_best_axis_1e-16_ohm_m2": 29.6, "resistivity_times_mean_free_path_along_worst_axis_1e-16_ohm_m2": 36.5}, "ground_state": {"method": "r²SCAN", "program": "dft", "energy_above_hull_meV_per_atom": 69, "magnetic_order": "antiferromagnetic"}, "notes_on_the_results": {"notes": ["Those differ slightly, which adds to the error of any difference between the runs, and can by itself fail a check.", "The plasma frequency is 1.67 eV in the ab plane and 1.93 along c, with a root mean square of 1.76. On their own k-mesh, these sums have 0.37 states per eV and atom at the Fermi level.", "The resistivity times λ is 36.5 × 10⁻¹⁶ Ω m² in the ab plane and 29.6 along c, with a harmonic mean of 33.9.", "The remaining notes are on the crystal's structure and ground state.", "In its magnetic order, a distortion strains the crystal by up to 0.7% and shifts atoms by up to 0.04 Å, which is averaged out in the structure that is given."]}, "run_times": {"this_property": ["r²SCAN single point with band energies, 14 runs (22 atoms, 432 k-points, spin-polarised): from 81 s (bands at 58 k-points) to 4.4 min (bands at 303 k-points) on 16 vCPUs (Intel Xeon), summing to 39 min.", "r²SCAN single point with band energies, 10 runs (22 atoms, 432 k-points, spin-polarised): from 95 s (bands at 58 k-points) to 7.3 min (bands at 185 k-points) on 16 vCPUs, summing to 56 min.", "BoltzTraP2, band interpolation and Boltzmann transport, 4 runs (22 atoms): from 4 s (16 bands, 58 irreducible k-points) to 11 s (18 bands, 908 irreducible k-points) on 4 vCPUs (AMD EPYC), summing to 25 s.", "Together these used 25 vCPU-hours."]}}